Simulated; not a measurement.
{"formula": "CeBiCl6", "space_group": "C2/m", "property": "magnetic ground state among collinear orders", "method": {"name": "r²SCAN+rVV10", "program": "dft", "known_error": "On compounds of Ce, Yb and the actinides in our tests, it told rightly whether a magnet has a net moment or is an antiferromagnet in 29 of 41, and gave moments to 30 of 43 that have no magnetic order. Its competing phases and elements may have used any of our builds. Put on one zero, their energies agreed within 0.13 meV per atom in nine of ten, but about one magnetic run in fifty ended in another state."}, "notes": ["The moments are spins alone, and a site's is that within a sphere whose radius is about 0.4 of its atom's shortest bond.", "The values with spin–orbit coupling rest on a further run, with no atom moved and the spins started along c. All the others leave it out. A small change in Ce's spin doesn't show that the coupling matters little.", "r²SCAN leaves the 4f electron of trivalent Ce at the Fermi level, which can make an insulator a metal. A partly filled 4f shell has several states in r²SCAN, and a calculation can end in one that is up to 0.1 eV per atom above the lowest.", "With spin–orbit coupling a gap in r²SCAN+rVV10 is usually too narrow, so it needn't be nearer the real one than the gap without.", "The moment on Ce is the spin alone, without the orbital moment, which opposes the spin and is usually larger."], "caution": "Some of these results are doubtful; see the notes after them.", "structure": {"cell": {"a": 6.826, "b": 10.93, "c": 6.818, "beta": 105.75}, "sites": [["Ce", "2a", 0, 0, 0], ["Bi", "2d", 0, 0.5, 0.5], ["Cl", "4i", 0.2462, 0, 0.7426], ["Cl", "8j", 0.242, 0.3334, 0.7486]], "relaxed_in": "r²SCAN+rVV10", "starting_structure": "a calculated one from the Alexandria database"}, "values": {"magnetic_order": "ferromagnetic", "kind_of_order_is_decided_in_this_method": false, "net_moment_μB_per_formula_unit": 1.0, "magnetisation_T": 0.048, "site_moments_μB": {"Ce": 0.99}, "with_spin_orbit": {"sizes_of_spin_moments_μB": {"Ce": 0.98}, "net_spin_moment_μB_per_formula_unit": 0.99}, "without_it_on_the_same_k_points": {"sizes_of_spin_moments_μB": {"Ce": 0.99}, "net_spin_moment_μB_per_formula_unit": 1.0}, "list_of_orders": [{"order": "spins opposed in none of the Ce–Ce pairs at 6.44 Å and half at 6.82 Å", "energy_meV_per_magnetic_atom": -0.1}, {"order": "spins opposed in all of the Ce–Ce pairs at 6.44 Å and half at 6.82 Å", "energy_meV_per_magnetic_atom": -0.1}, {"order": "parallel spins", "energy_meV_per_magnetic_atom": 0}, {"order": "spins opposed in all of the Ce–Ce pairs at 6.44 Å and none at 6.82 Å", "energy_meV_per_magnetic_atom": 0.0}]}, "ground_state": {"method": "r²SCAN+rVV10", "program": "dft", "energy_above_hull_meV_per_atom": 88}, "notes_on_the_results": {"notes": ["By their coarse meshes of k-points, the list's energies can be several meV off.", "The lowest orders that were compared lie within 1 meV per magnetic atom of each other, so in this method the crystal would order only below about 10 K, if at all, unless other pairs of spins couple more strongly.", "The magnetic order is undecided, since the lowest states are too close to rank with confidence. One of them has opposed spins and no net moment, and the values are for another.", "No state is clearly lower than this one, of those found from 11 collinear starts. The list's distances and energies, per Ce, are from rougher runs with fewer k-points, on the structure relaxed from parallel spins. With the full k-points, and relaxed only where that promised a gain, the best other state lies 0.1 meV per Ce lower. That is so slight that parallel spins are shown by convention. The gap depends on the order: in r²SCAN+rVV10 and on the same k-points, another state, with opposed spins and no net moment, has a gap that is 0.07 eV wider. The list leaves out further states, from +0.3 up.", "Beside the open 4f shell of trivalent Ce, the gap in r²SCAN+rVV10 usually opens at the 4f levels, and one of this size was typically a third of HSE06's in our tests."]}}